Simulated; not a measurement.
{"formula": "FePO4", "space_group": "Cmcm", "property": "Raman spectrum", "method": {"name": "harmonic modes at Γ, from force constants by displacements in r²SCAN+U, and Raman tensors by perturbation theory in PBEsol, with Placzek's formula for a powder's areas at 532 nm and 300 K, off resonance", "program": "The DFT code, with our own scripts for the modes, their symmetries and their areas", "known_error": "In our tests on 11 magnets with a gap, ten of them with a U, half of 62 measured Raman lines were met within 1.2%, and nine in ten within 3.8%."}, "notes": ["Strongest means of largest area. Widths aren't calculated, and a narrow line may stand taller.", "At third order the DFT code takes a magnet only in a GGA without a U, whose gap is usually far too narrow, and the response may then be several times too large. So the lines' areas, the permittivity and any longitudinal frequency are unsettled, and nothing that rests on them counts as a value.", "Only a few kinds of bond are examined in naming a mode's motion, so it may also stretch others.", "Scattering by magnons is left out.", "The remaining notes are on the crystal's structure and ground state.", "In our tests on oxides, the gap in r²SCAN with a U missed measured ones by 0.5 eV on average, and was about as often too wide as too narrow.", "r²SCAN+U can choose the wrong magnetic order, or give one to a crystal that really has none."], "caution": "Some of these results are doubtful; see the notes after them.", "structure": {"cell": {"a": 5.233, "b": 7.805, "c": 6.363}, "sites": [["Fe", "4a", 0, 0, 0], ["P", "4c", 0, 0.3491, 0.25], ["O", "8f", 0, 0.2423, 0.0511], ["O", "8g", 0.2432, 0.4659, 0.25]], "relaxed_in": "r²SCAN+U (U = 2.5 eV on Fe)", "starting_structure": "a calculated one from the Materials Project"}, "values": {"lines_allowed_by_symmetry": 15, "strongest_line_cm-1": null, "strongest_line_percent_of_area": null, "strongest_line_efficiency_1e-9_per_cm_per_sr": null, "total_efficiency_1e-9_per_cm_per_sr": null, "lines": [{"frequency_cm-1": 186, "symmetry": "B3g", "area_percent_of_strongest": null, "kinetic_energy_and_motion": "O 68%, P 32%; shifts PO₄ groups"}, {"frequency_cm-1": 223, "symmetry": "B1g", "area_percent_of_strongest": null, "kinetic_energy_and_motion": "O 98%; turns PO₄ groups"}, {"frequency_cm-1": 262, "symmetry": "B1g", "area_percent_of_strongest": null, "kinetic_energy_and_motion": "O 68%, P 32%; shifts PO₄ groups"}, {"frequency_cm-1": 284, "symmetry": "Ag", "area_percent_of_strongest": null, "kinetic_energy_and_motion": "O 71%, P 29%; shifts PO₄ groups"}, {"frequency_cm-1": 318, "symmetry": "B2g", "area_percent_of_strongest": null, "kinetic_energy_and_motion": "O 100%; turns PO₄ groups"}, {"frequency_cm-1": 421, "symmetry": "B3g", "area_percent_of_strongest": null, "kinetic_energy_and_motion": "O 91%; turns PO₄ groups"}, {"frequency_cm-1": 441, "symmetry": "Ag", "area_percent_of_strongest": null, "kinetic_energy_and_motion": "O 99%; bends PO₄ groups"}, {"frequency_cm-1": 461, "symmetry": "B2g", "area_percent_of_strongest": null, "kinetic_energy_and_motion": "O 100%; bends PO₄ groups"}, {"frequency_cm-1": 539, "symmetry": "Ag", "area_percent_of_strongest": null, "kinetic_energy_and_motion": "O 68%, P 32%; bends PO₄ groups"}, {"frequency_cm-1": 545, "symmetry": "B1g", "area_percent_of_strongest": null, "kinetic_energy_and_motion": "O 72%, P 28%; bends PO₄ groups"}, {"frequency_cm-1": 646, "symmetry": "B3g", "area_percent_of_strongest": null, "kinetic_energy_and_motion": "O 82%, P 18%; bends PO₄ groups"}, {"frequency_cm-1": 900, "symmetry": "B1g", "area_percent_of_strongest": null, "kinetic_energy_and_motion": "O 61%, P 39%; stretches P–O antisymmetrically"}, {"frequency_cm-1": 938, "symmetry": "Ag", "area_percent_of_strongest": null, "kinetic_energy_and_motion": "O 79%, P 21%; stretches P–O"}, {"frequency_cm-1": 1043, "symmetry": "Ag", "area_percent_of_strongest": null, "kinetic_energy_and_motion": "O 82%, P 18%; stretches P–O"}, {"frequency_cm-1": 1140, "symmetry": "B3g", "area_percent_of_strongest": null, "kinetic_energy_and_motion": "O 59%, P 41%; stretches P–O antisymmetrically"}], "optical_modes_by_where_symmetry_allows_them": {"Raman": "5Ag + 4B1g + 2B2g + 4B3g", "infrared": "5B1u + 6B2u + 4B3u", "neither Raman nor infrared": "3Au"}, "mean_electronic_permittivity_in_PBEsol": null}, "ground_state": {"method": "r²SCAN+U", "program": "dft", "energy_above_hull_meV_per_atom": 0, "magnetic_order": "antiferromagnetic"}, "notes_on_the_results": {"notes": ["By the unsettled areas, the line of largest area, at 1043 cm⁻¹ and of symmetry Ag, has an efficiency of 6668 × 10⁻⁹ per cm and steradian, and 30% of the area of all the lines. Together, they have 22368 × 10⁻⁹ per cm and steradian.", "The line at 284 cm⁻¹ is 96% as strong as the strongest, so a small error could make them change places.", "In the vibration at 1043 cm⁻¹, with the largest move of an atom taken as 0.1 Å, the first-order changes of length include −0.01 to +0.13 Å for P–O (1.52 to 1.57 Å long, and changing most at 1.52) and −0.07 to −0.01 Å for Fe–O (1.92 to 2.10 Å long, and changing most at 1.92).", "For the three strongest lines by the unsettled areas, the sites with at least 15% of the kinetic energy are: O1 (80%) and P (18%) in the Ag line at 1043 cm⁻¹; O2 (50%), P (29%) and O1 (22%) in the Ag line at 284 cm⁻¹; O2 (55%) and O1 (45%) in the B2g line at 318 cm⁻¹. An element's sites are numbered in the structure's order.", "With a least direct gap of only 0.53 eV in PBEsol, the Raman strengths are rough, and in our test a gap of 1.2 eV gave ZnO the wrong strongest line. They grow fast as a gap narrows, so any error in the gap shows in them, and a laser of 2.33 eV that is near the real gap, or above it, gives other strengths, by resonance.", "A separate calculation of its harmonic spectrum, by frozen waves, found no imaginary mode at its own wavevectors.", "The remaining notes are on the crystal's structure and ground state.", "In rougher runs, whose k-points may differ, another magnetic order lies only 2.6 meV per Fe above the one that is given, and has a gap in r²SCAN+U that is about 0.3 eV narrower."]}, "run_times": {"this_property": ["r²SCAN+U finite-difference Γ-point phonons with their ground state (12 atoms, 128 k-points, spin-polarised): 10 s on one H100 GPU.", "PBEsol single point, 2 runs (12 atoms, spin-polarised): 11 s (72 k-points) and 33 s (320 k-points) on 4 vCPUs (Intel Xeon).", "PBEsol DFPT Raman tensors and χ⁽²⁾ with their ground state (12 atoms, 100 k-points, 384-point k-mesh for the field's response in a reduced basis, spin-polarised): 20 min on 16 vCPUs (Intel Xeon).", "PBEsol single point with band energies, 3 runs (12 atoms, 320 k-points, spin-polarised): from 13 s (bands at 25 k-points) to 15 s (bands at 265 k-points) on 16 vCPUs (Intel Xeon), summing to 42 s.", "Together these used 5.7 vCPU-hours and 10 s of an H100."]}}